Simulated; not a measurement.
{"formula": "ZrRh3", "space_group": "Pm-3m", "property": "the elastic constants, and the bulk, shear and Young's moduli", "method": {"name": "small strains, starting from the crystal as relaxed in optB88-vdW", "program": "VASP 6.6.1", "run_in": "optB88-vdW", "as_run": ["VASP strained the relaxed crystal, in optB88-vdW."], "in_general": "The cell is strained slightly along each independent direction, its atoms are relaxed, and the elastic constants are read from the stresses, in the ground state's own method and magnetic order. The moduli are Hill's means for a dense polycrystal at 0 K. They say how a perfect crystal gives at first, and nothing of when it yields or breaks. Our DFT code, VASP or ABINIT gives the forces and stresses, and our own scripts fit the constants to them. Outside our DFT code they also relax the atoms, and they correct VASP's stress for its cutoff."}, "notes": ["VASP strained the relaxed crystal, in optB88-vdW."], "values": {"bulk_modulus_in_GPa": 216, "shear_modulus_in_GPa": 112, "Young's_modulus_in_GPa": 285}, "structure": {"cell": {"a": 3.954}, "sites": [["Zr", "1a", 0, 0, 0], ["Rh", "3c", 0, 0.5, 0.5]], "relaxed_in": "optB88-vdW", "starting_structure": "a measured one from the Crystallography Open Database"}, "notes_on_the_results": {"notes": ["Elastic constants in GPa (atoms relaxed under strains of about 2%): C₁₁ = 322, C₁₂ = 163, C₄₄ = 140.", "A polycrystal, by Hill's mean: bulk modulus 216 GPa, shear modulus 112 GPa, Young's modulus 285 GPa, Poisson's ratio 0.28."]}, "run_times": {"this_calculation": ["The learned potential PET-OMat, finite-difference Hessian to precondition DFT's relaxation, 2 runs (4 atoms): 1 s each on 4 vCPUs (Intel Xeon).", "VASP, optB88-vdW relaxation in a fixed cell for the elastic constants, 2 runs (4 atoms, 19×19×19 k-mesh, 1 step): 6.2 to 6.4 min each on 16 vCPUs (AMD EPYC).", "Together these used 3.4 vCPU-hours."]}}